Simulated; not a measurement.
{"formula": "Cr2Se3", "space_group": "P-31c", "property": "band gap", "method": {"name": "HSE06, without phonons or spin–orbit coupling", "program": "dft", "known_error": "In our tests HSE06 and r²SCAN disagreed on which magnets are half-metals, as on Co₂MnSi and Co₂FeSi, and we have no test of one spin's gap against measurement."}, "notes": ["HSE06 exaggerates a metal's splitting of the spins, and can make a half-metal of one that really has no such gap, or no moments.", "The calculation keeps the crystal's symmetry, so it could miss a gap that needs orbitals or charges to order, or atoms to pair.", "The remaining notes are on the crystal's structure and ground state.", "r²SCAN can give a metal moments that are too large, or that the real one lacks, and can choose the wrong order.", "r²SCAN's large moments on Cr made several metals' volumes over 5% too large in our tests."], "caution": "The crystal's structure or ground state is in some doubt; see the notes after the results.", "structure": {"cell": {"a": 6.333, "c": 11.788}, "sites": [["Cr", "2b", 0, 0, 0], ["Cr", "2c", "1/3", "2/3", 0.25], ["Cr", "4f", "1/3", "2/3", 0.5131], ["Se", "12i", 0.0155, 0.3415, 0.1191]], "relaxed_in": "r²SCAN", "starting_structure": "a calculated one from the Materials Project"}, "values": {"band_gap_eV": 0.0, "gap_of_one_spin_eV": 2.0}, "ground_state": {"method": "r²SCAN", "program": "dft", "energy_above_hull_meV_per_atom": 0, "band_gap_eV": 0.0, "magnetic_order": "ferromagnetic"}, "notes_on_the_results": {"notes": ["The valence and conduction bands overlap, by at least 0.08 eV.", "It is a half-metal in HSE06: the minority spin has a gap of 2.00 eV, with the Fermi level about 0.3 eV above the gap's lower edge.", "In r²SCAN it is a half-metal too.", "The remaining notes are on the crystal's structure and ground state.", "The gap depends on the magnetic order: on the k-points of the final runs in r²SCAN, an order with opposed spins at +14.6 meV per Cr has a gap of about 0.3 eV, where the given order has none.", "The ground state's bands, in r²SCAN, touch or overlap only slightly, and that functional can close a real gap."]}, "run_times": {"this_property": ["HSE06 single point with band energies, 2 runs (20 atoms, 48 k-points, bands at 5 k-points, spin-polarised): 7.3 to 11 min each on 32 vCPUs (AMD EPYC).", "PBEsol+U single point, 6 runs (20 atoms, 12 k-points, spin-polarised): 13 to 35 s each on 4 vCPUs (AMD EPYC), summing to 2.5 min.", "PBEsol+U search for the lowest filling of the orbitals (20 atoms, 12 k-points, spin-polarised, light settings): 6.0 min on 4 vCPUs (AMD EPYC).", "Together these used 10 vCPU-hours."]}}